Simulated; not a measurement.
{"formula": "NaEuB12", "space_group": "Fm-3m", "property": "Mössbauer parameters", "of": {"nucleus": "151Eu"}, "method": {"name": "r²SCAN", "program": "dft", "known_error": "In our tests its isomer shifts missed 26 measured ones by 1.3 mm/s on average, of a range of 14."}, "notes": ["The parameters are for atoms at rest. Velocities are for the γ ray of 21.54 keV. The coupling is eQVzz, for the ground level's tabulated quadrupole moment Q of +903 mb (Stone, IAEA, INDC(NDS)-0833, 2021).", "The isomer shift is against EuF₃, from the density at the nucleus by a straight line that is fitted to the measured shifts of 26 sites. It spreads the shifts of Eu(II) about half as widely again as they are measured. For Eu(III) it has held only in oxides and a fluoride. Beside Cl and Br, r²SCAN left that ion partly divalent, and its shift 4 mm/s too low. We haven't compared this nucleus's calculated couplings with measured ones.", "Spin–orbit coupling is left out, which can move the gradients at and beside Eu. In our tests it moved some heavy elements' by next to nothing, and Bi's in Bi₂Se₃ by over half.", "The gradients are those of the magnetic state, whose order, uneven filling of the orbitals or slight distortion can give a site a gradient or an asymmetry that the structure's symmetry forbids.", "In a metal, Eu that is really trivalent or of intermediate valence can come out too nearly divalent, with a shift that is several mm/s too low.", "The remaining notes are on the crystal's structure and ground state.", "r²SCAN puts Eu's filled 4f levels too high, which narrows the gap of a compound of divalent Eu or closes it, and its volume can be 5% too small. It also binds trivalent Eu too weakly, by about 0.6 eV for each Eu atom beyond its usual error, in our test against measurement.", "r²SCAN can choose the wrong magnetic order in a metal."], "structure": {"cell": {"a": 8.293}, "sites": [["Na", "4a", 0, 0, 0], ["Eu", "4b", 0.5, 0.5, 0.5], ["B", "48g", 0.1003, 0.25, 0.25]], "relaxed_in": "r²SCAN", "starting_structure": "a calculated one, made by putting other elements into a structure from the Materials Project or the Crystallography Open Database and relaxing it with the learned potential PET-OMat"}, "values": {"sites": {"Eu": {"isomer_shift_mm_per_s": -8.7, "quadrupole_coupling_mm_per_s": -0.6, "Vzz_1e21_V_per_m2": -0.48, "asymmetry": 0, "Vzz_axis": "along ⟨111⟩"}}}, "ground_state": {"method": "r²SCAN", "program": "dft", "energy_above_hull_meV_per_atom": 0, "magnetic_order": "antiferromagnetic"}, "notes_on_the_results": {"notes": ["No hyperfine field is given, since in our tests at Eu and Gd its contact part was 3 to 8 times the whole measured field.", "The structure's symmetry would allow no gradient at Eu, but the magnetic order, or a distortion too slight to be shown, breaks that symmetry."]}, "run_times": {"this_property": ["r²SCAN single point with electric field gradients, 2 runs (28 atoms, spin-polarised): 32 s (196 k-points) and 36 s (392 k-points) on 16 vCPUs (Intel Xeon)."]}}